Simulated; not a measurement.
{"formula": "HfZr2Zn2", "space_group": "P4/mbm", "property": "electric field gradients and quadrupole couplings", "method": {"name": "r²SCAN", "program": "dft", "known_error": "In our tests on 74 crystals, none a known magnet or with a U, 83 quadrupole couplings lay typically 10% from the measured ones, but small ones can be far off, and in four salts with nearly degenerate d orbitals Fe's Mössbauer splittings were mostly 1.6 to 3 times too large."}, "notes": ["The gradients are for atoms at rest. Vzz is the tensor's principal value of largest size. A coupling is the size of eQVzz/h, for the isotope's tabulated quadrupole moment Q (Stone, IAEA, INDC(NDS)-0833, 2021).", "Spin–orbit coupling is left out, which can move the gradients at and beside Hf. In our tests it moved some heavy elements' by next to nothing, and Bi's in Bi₂Se₃ by over half.", "The gradients are those of the magnetic state, whose order, uneven filling of the orbitals or slight distortion can give a site a gradient or an asymmetry that the structure's symmetry forbids. Where it makes a site's atoms differ, the largest is given. An NQR line leaves out the hyperfine field of that order, which would split it."], "caution": "Some of these results are doubtful; see the notes after them.", "values": {"sites": {"Hf": {"Vzz_1e21_V_per_m2": 7.7, "asymmetry": 0.0, "isotope": "177Hf", "quadrupole_coupling_size_MHz": 628, "highest_NQR_line_MHz": 134}, "Zr": {"Vzz_1e21_V_per_m2": -5.9, "asymmetry": 0.55, "isotope": "91Zr", "quadrupole_coupling_size_MHz": 25.1, "highest_NQR_line_MHz": 7.16}, "Zn": {"Vzz_1e21_V_per_m2": 5.06, "asymmetry": 0.05, "Vzz_axis": "along c", "isotope": "67Zn", "quadrupole_coupling_size_MHz": 14.9, "highest_NQR_line_MHz": 4.48}}}, "structure": {"cell": {"a": 7.568, "c": 3.409}, "sites": [["Hf", "2a", 0, 0, 0], ["Zr", "4h", 0.1772, 0.6772, 0.5], ["Zn", "4g", 0.3797, 0.8797, 0]], "relaxed_in": "r²SCAN", "starting_structure": "a calculated one from the Alexandria database"}, "ground_state": {"method": "r²SCAN", "program": "dft", "energy_above_hull_meV_per_atom": 75, "magnetic_order": "ferromagnetic", "kind_of_order_is_decided_in_this_method": false}, "notes_on_the_results": {"notes": ["At Hf and Zr, a coarser mesh of k-points may change the gradient by up to a quarter, or by 0.04 × 10²¹ V/m² where it is small.", "The remaining notes are on the crystal's structure and ground state.", "The magnetic order is undecided, since the lowest states are too close to rank with confidence. DFT often gives a metal weak moments that the real one lacks, so this one's may not be real."]}, "run_times": {"this_property": ["r²SCAN single point with electric field gradients, 2 runs (10 atoms, spin-polarised): 28 s (980 k-points) and 63 s (2,106 k-points) on 16 vCPUs (AMD EPYC)."]}}